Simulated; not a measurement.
{"formula": "SnMoF6", "space_group": "C2/m", "property": "Mössbauer parameters", "of": {"nucleus": "119Sn"}, "method": {"name": "r²SCAN", "program": "dft", "known_error": "In our tests its isomer shifts missed 27 measured ones by 0.12 mm/s on average, and its splittings were typically a quarter off, and too large for tin(II)."}, "notes": ["The parameters are for atoms at rest. Velocities are for the γ ray of 23.87 keV. They are calculated without the U, on the structure and in the magnetic order that r²SCAN+U gave. The splitting has the sign of eQVzz, for the excited level's tabulated quadrupole moment Q of −132 mb (Stone, IAEA, INDC(NDS)-0833, 2021).", "The hyperfine field rests on the calculated magnetic order, leaves out its orbital and dipolar parts, and isn't given as a value. At Sb in Pd₂MnSb it was 15% too large (Phys. Rev. C 13, OSTI 7362589).", "The isomer shift is against CaSnO₃ or SnO₂, from the density at the nucleus by a straight line that is fitted to the measured shifts of 27 sites. How well it ranks similar crystals hasn't been tested.", "Spin–orbit coupling is left out, which can move the gradients at and beside Sn. In our tests it moved some heavy elements' by next to nothing, and Bi's in Bi₂Se₃ by over half.", "The gradients are those of the magnetic state, whose order, uneven filling of the orbitals or slight distortion can give a site a gradient or an asymmetry that the structure's symmetry forbids.", "The remaining notes are on the crystal's structure and ground state.", "The gap in r²SCAN+U may be too narrow, but a U on Mo or W can also open a gap in a crystal that is really a metal.", "r²SCAN+U can choose the wrong magnetic order, or give one to a crystal that really has none.", "With a U, an order of the d orbitals can distort a crystal far more than it really does."], "caution": "The crystal's structure or ground state is in some doubt; see the notes after the results.", "structure": {"cell": {"a": 10.063, "b": 6.146, "c": 5.895, "beta": 124.87}, "sites": [["Sn", "2a", 0, 0, 0], ["Mo", "2d", 0, 0.5, 0.5], ["F", "4i", 0.2717, 0, 0.1553], ["F", "8j", 0.0593, 0.2761, 0.3397]], "relaxed_in": "r²SCAN+U (U = 2.7 eV on Mo)", "starting_structure": "a calculated one, made by putting other elements into a structure from the Materials Project or the Crystallography Open Database and relaxing it with the learned potential PET-OMat"}, "values": {"sites": {"Sn": {"isomer_shift_mm_per_s": 4.63, "quadrupole_splitting_mm_per_s": 0.49, "Vzz_1e21_V_per_m2": -5.9, "asymmetry": 0.16, "Vzz_axis": "towards a neighbouring F", "contact_hyperfine_field_T": null}}}, "ground_state": {"method": "r²SCAN+U", "program": "dft", "energy_above_hull_meV_per_atom": 144, "magnetic_order": "ferromagnetic", "kind_of_order_is_decided_in_this_method": false}, "notes_on_the_results": {"notes": ["At Sn the calculation gives a contact hyperfine field of −3.7 T, counted as positive along the crystal's net spin moment.", "By Löwdin's projections, Sn's valence shell holds 1.93 s and 0.80 p electrons, of which the p orbital along the axis of Vzz holds 0.29 electrons, and the two across it 0.26 each on average. These counts move charge from anions to cations, so they compare only between sites with like neighbours, and to about 0.03 electron. In our tests an imbalance of under 0.2 electron followed the gradient poorly. In a few test crystals an s electron was worth about +3.6 mm/s of shift, and a p electron −0.4.", "The remaining notes are on the crystal's structure and ground state.", "The crystal's relaxation moved far from the starting structure.", "The crystal's relaxation began in space group Fm-3m with 8 atoms in the primitive cell, and didn't keep that symmetry.", "The magnetic order is undecided, since the lowest states are too close to rank with confidence.", "The gap depends on the order: in r²SCAN+U and on the same k-points, another state, with opposed spins and no net moment, has a gap that is 0.13 eV wider.", "The electrons with a U may settle in several states, and this is the lowest that a search found in this cell."]}, "run_times": {"this_property": ["r²SCAN single point (8 atoms, 4×4×4 k-mesh, spin-polarised): 16 s on 4 vCPUs (AMD EPYC).", "r²SCAN single point, 2 runs (8 atoms, 294 k-points, spin-polarised): 14 to 15 s each on 16 vCPUs (AMD EPYC).", "r²SCAN single point with electric field gradients (8 atoms, 294 k-points, spin-polarised): 13 s on 16 vCPUs (AMD EPYC).", "Together these used 12 vCPU-minutes."]}}